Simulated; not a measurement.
{"material": "Sb(0001) on LiNbO₃(11−20) (lithium niobate structure)", "family": "metal films on oxides and halides", "design": {"metal": "Sb(0001)", "substrate": "LiNbO3(11-20)"}, "interface": "Sb(0001) on LiNbO₃(11−20) (lithium niobate structure)", "metal_structure": "α-arsenic", "model": "A clean film on a clean face, at 0 K. It is strained to a common cell with at least six of its atoms to a layer, and never to a smaller one or a multiple of that, even where the two lattices match, so it usually meets the face at many different sites. The work of adhesion is the work to part them, or twice the metal's surface energy if that is less. The contact angle follows from it by the Young–Dupré equation.", "method": "r²SCAN+rVV10 with PAW at 450 eV, in the DFT code. The learned potential PET-MAD searched for the face's reconstruction and the film's placing, and DFT relaxed the lowest that it found, with the ceramic's lower half held and the film's outer layers rigid. There is no dipole correction. Each material's crystal and surface energy, and an insulator's band edges, were calculated once beforehand, and aren't among this design's timed runs.", "check_against_measurements": {"summary": "The work of adhesion was compared with published wetting, mostly read at second hand (Harding 1970, Ogino 1973, Li 1992, Gladkikh 2015, and others). Nearly all is of liquid drops, whose works were divided by 0.78, the median ratio of the liquids' measured tensions to the calculated surface energies. On 46 pairs, changes were 0.73 J/m² off, against 0.84 for predicting none, but changes of substrate alone were no better than predicting none, and Fe, Co and Ni on silica came out about 1 J/m² too low. So the least change is supported only for a change of metal. A single contact angle, fitted to all pairs, does better, at 0.60. Pairs that reacted in the laboratory were left out, though some are allowed here, such as Ti on MgO. The angle was not scored, and the height and the barrier are unchecked. Three pairs that were found later, on Y₂O₃ and BaTiO₃, were missed by 0.4 to 0.6 J/m², and leave those figures nearly as they are. Only 16 of the listed crystals were compared, so the rest are unchecked, as are films of Sb, Bi and compounds.", "properties": {"work of adhesion": {"bar": "missed, with an error in a change of 0.73 J/m² where at most 0.45 was allowed, and 73% of signs right where 80% were needed", "least_change_taken_as_resolved": "0.8 J/m²"}}, "failed": {"a work of adhesion's change between two substrates": "an error in a change of 0.68 J/m², against a bar of 0.45 and 0.60 for predicting no change"}}, "known_limit": "The work to part is the strained film's, while the metal's surface energy is the unstrained one. The contact angle, the cap on the work of adhesion and any interface energy therefore mix the two, and may be biased where the strain changes the film's area by over 5%, as it does in this cell. The size of that bias wasn't calculated.", "warnings": ["To fit the cell, the film is strained by over 7% in one direction, far more than a thick film would hold. The work to part is that strained film's, while the metal's surface energy, which sets the contact angle and caps the work of adhesion, is the unstrained one.", "There is no Hubbard U, and no spin unless the metal is a magnet, so electrons that pass to the oxide's cations are poorly described."], "work_of_adhesion_J_per_m2": 0.32, "work_to_part_J_per_m2": 0.32, "work_to_part_before_sides_relax_J_per_m2": 0.38, "work_to_part_by_PET_MAD_J_per_m2": 0.14, "given_back_as_sides_relax_J_per_m2": {"film": 0.05, "ceramic": 0.02}, "contact_angle_degrees": 87, "metal_surface_energy_J_per_m2": 0.3, "ceramic_surface_energy_mean_of_both_faces_J_per_m2": 1.41, "first_layer_above_highest_ceramic_atom_angstrom": 2.54, "first_layer_to_nearest_ceramic_atom": {"Sb–O": {"least_angstrom": 3.04, "mean_angstrom": 3.23, "film_atoms": 8, "film_atoms_near_the_least": 7, "near_means_within_angstrom": 0.35}, "Sb–Li": {"least_angstrom": 3.51, "mean_angstrom": 3.96, "film_atoms": 8, "film_atoms_near_the_least": 4, "near_means_within_angstrom": 0.35}, "Sb–Nb": {"least_angstrom": 3.56, "mean_angstrom": 3.92, "film_atoms": 8, "film_atoms_near_the_least": 4, "near_means_within_angstrom": 0.35}}, "in_the_top_angstrom_of_a_cell_of_the_bare_face": "3 O, 2 Li and 2 Nb", "area_angstrom2": 122.6, "film_principal_strains": [0.0234, -0.0765], "angle_as_laid_between_film_shortest_in_plane_bond_and_face_shortest_repeat_degrees": 0.0, "k_mesh": [3, 2, 1], "electron_barrier_with_HSE06_edges_eV": 1.25, "ceramic_HSE06_gap_on_its_mesh_eV": 5.07, "barrier_range_over_the_middle_atoms_eV": 0.48, "barrier_definition": "The bulk's HSE06 conduction edge, lined up on the electrostatic potential at the slab's middle atoms, less the slab's r²SCAN+rVV10 Fermi level. The range is the span of those atoms' line-ups. That span is between single sites of a thin, relaxed slab, and isn't the mean's error. In 173 test designs the innermost atoms alone moved the mean by at most about 0.25 eV.", "bulk_HSE06_and_r2SCAN_edges_seconds_on_16_CPUs": 8, "crystals": ["LiNbO₃ is indexed in R3c, with a = 5.114 Å, c = 13.845 Å, as DFT relaxed it. It started from the Crystallography Open Database's entry 2101175, which PET-MAD relaxed first.", "Sb is indexed in R-3m, with a = 4.328 Å, c = 11.344 Å, as DFT relaxed it. It started from the Crystallography Open Database's entry 9009655, which PET-MAD relaxed first."], "structure_relaxed_by_PET_MAD": {"cell_angstrom": [[-6.98, 5.455, 0.0], [-8.525, -10.909, 0.0], [0.0, 0.0, 32.734]], "elements": ["O", "O", "O", "O", "O", "O", "O", "O", "O", "Li", "Li", "Li", "Li", "Li", "Li", "Nb", "Nb", "Nb", "Nb", "Nb", "Nb", "O", "O", "O", "O", "O", "O", "O", "O", "O", "O", "O", "O", "O", "O", "O", "O", "O", "O", "Li", "Li", "Li", "Li", "Li", "Li", "Nb", "Nb", "Nb", "Nb", "Nb", "Nb", "O", "O", "O", "O", "O", "O", "O", "O", "O", "O", "O", "O", "O", "O", "O", "O", "O", "O", "Li", "Li", "Li", "Li", "Li", "Li", "Nb", "Nb", "Nb", "Nb", "Nb", "Nb", "O", "O", "O", "O", "O", "O", "O", "O", "O", "O", "O", "O", "O", "O", "O", "O", "O", "O", "Li", "Li", "Li", "Li", "Li", "Li", "Nb", "Nb", "Nb", "Nb", "Nb", "Nb", "O", "O", "O", "O", "O", "O", "O", "O", "O", "Sb", "Sb", "Sb", "Sb", "Sb", "Sb", "Sb", "Sb", "Sb", "Sb", "Sb", "Sb", "Sb", "Sb", "Sb", "Sb", "Sb", "Sb", "Sb", "Sb", "Sb", "Sb", "Sb", "Sb", "Sb", "Sb", "Sb", "Sb", "Sb", "Sb", "Sb", "Sb", "Sb", "Sb", "Sb", "Sb", "Sb", "Sb", "Sb", "Sb", "Sb", "Sb", "Sb", "Sb", "Sb", "Sb", "Sb", "Sb"], "positions_angstrom": [[-12.643, -4.038, 5.5], [-4.633, 1.416, 5.5], [-5.148, -4.038, 5.5], [-9.131, -0.36, 5.59], [-9.646, -5.815, 5.59], [-1.636, -0.36, 5.59], [-7.847, -7.826, 5.725], [-6.816, 3.083, 5.725], [-7.332, -2.372, 5.725], [-8.387, -10.443, 6.167], [-7.357, 0.466, 6.167], [-7.872, -4.988, 6.167], [-11.512, -5.349, 6.216], [-3.502, 0.106, 6.216], [-10.997, 0.106, 6.216], [-9.098, -1.906, 6.498], [-9.613, -7.36, 6.498], [-1.603, -1.906, 6.498], [-13.027, -2.584, 6.416], [-5.017, 2.871, 6.416], [-5.532, -2.584, 6.416], [-11.084, -1.994, 6.51], [-11.599, -7.449, 6.51], [-3.589, -1.994, 6.51], [-6.34, -5.956, 7.259], [-13.835, -5.956, 7.259], [-5.825, -0.501, 7.259], [-8.891, -3.874, 7.388], [-9.406, -9.328, 7.388], [-8.376, 1.581, 7.388], [-8.597, -1.205, 8.132], [-9.112, -6.659, 8.132], [-1.102, -1.205, 8.132], [-13.429, -3.222, 8.112], [-5.418, 2.232, 8.112], [-5.934, -3.222, 8.112], [-11.375, -4.878, 8.302], [-3.365, 0.577, 8.302], [-3.88, -4.878, 8.302], [-11.607, -2.791, 9.195], [-3.597, 2.664, 9.195], [-4.112, -2.791, 9.195], [-8.176, -8.136, 9.07], [-7.146, 2.773, 9.07], [-7.661, -2.682, 9.07], [-13.389, -5.2, 8.887], [-5.379, 0.254, 8.887], [-5.894, -5.2, 8.887], [-9.587, -4.782, 8.903], [-1.577, 0.672, 8.903], [-9.072, 0.672, 8.903], [-8.118, -10.308, 9.646], [-7.087, 0.601, 9.646], [-7.602, -4.854, 9.646], [-9.742, -3.182, 9.888], [-10.257, -8.636, 9.888], [-9.227, 2.273, 9.888], [-5.348, -6.616, 9.973], [-12.843, -6.616, 9.973], [-4.833, -1.161, 9.973], [-12.617, -3.9, 10.611], [-4.605, 1.556, 10.61], [-5.12, -3.91, 10.608], [-9.523, -0.455, 10.635], [-10.045, -5.906, 10.63], [-2.035, -0.451, 10.618], [-7.822, -7.548, 10.966], [-6.796, 3.363, 10.96], [-7.306, -2.104, 10.968], [-15.368, -5.384, 11.473], [-7.337, 0.049, 11.448], [-7.824, -5.386, 11.47], [-11.87, -5.525, 11.358], [-3.862, -0.083, 11.318], [-4.377, -5.54, 11.34], [-9.302, -2.041, 11.614], [-9.833, -7.5, 11.597], [-1.816, -2.036, 11.607], [-13.085, -2.472, 11.692], [-5.08, 2.989, 11.685], [-5.587, -2.489, 11.698], [-11.089, -2.18, 12.243], [-11.617, -7.607, 12.243], [-3.607, -2.168, 12.243], [-6.093, -5.936, 12.481], [-13.631, -5.921, 12.476], [-5.621, -0.471, 12.451], [-8.803, -3.934, 12.43], [-9.351, -9.378, 12.436], [-8.302, 1.52, 12.384], [-8.672, -1.143, 13.17], [-9.2, -6.608, 13.154], [-1.198, -1.111, 13.134], [-13.575, -3.199, 13.353], [-5.546, 2.278, 13.353], [-6.051, -3.22, 13.353], [-11.296, -4.638, 13.937], [-3.295, 0.862, 14.017], [-3.775, -4.658, 14.052], [-11.128, -2.592, 14.278], [-11.693, -7.989, 14.29], [-3.689, -2.583, 14.298], [-8.087, -7.595, 14.343], [-7.074, 3.353, 14.347], [-7.618, -2.274, 14.296], [-13.273, -5.227, 14.154], [-5.243, 0.21, 14.124], [-5.736, -5.296, 14.19], [-9.351, -4.687, 14.022], [-1.338, 0.829, 14.063], [-8.796, 0.843, 14.023], [-15.098, -5.296, 14.812], [-7.045, 0.278, 14.828], [-7.572, -5.304, 14.788], [-9.258, -3.176, 15.028], [-9.744, -8.553, 15.032], [-8.754, 2.398, 14.942], [-5.207, -6.727, 15.105], [-12.683, -6.603, 15.132], [-4.698, -1.198, 15.066], [-13.072, 0.731, 17.756], [-17.855, -8.956, 17.941], [-17.486, -4.945, 17.614], [-13.528, -3.521, 17.471], [-9.667, -1.975, 17.739], [-21.344, -6.156, 17.902], [-14.074, -7.675, 17.609], [-17.054, -0.688, 17.398], [-10.82, 0.08, 19.478], [-15.412, -9.397, 19.471], [-15.011, -5.339, 19.09], [-11.157, -4.009, 19.076], [-14.304, 2.822, 19.378], [-18.9, -6.664, 19.401], [-18.5, -2.587, 18.973], [-14.67, -1.278, 18.979], [-15.851, 0.822, 21.942], [-11.975, 2.185, 21.942], [-20.114, -4.633, 21.942], [-16.238, -3.269, 21.942], [-12.361, -1.906, 21.942], [-8.485, -0.542, 21.942], [-16.624, -7.36, 21.942], [-12.748, -5.997, 21.942], [-13.396, 0.367, 23.453], [-18.045, -9.178, 23.453], [-17.658, -5.088, 23.453], [-13.782, -3.724, 23.453], [-9.906, -2.36, 23.453], [-21.535, -6.451, 23.453], [-14.169, -7.815, 23.453], [-17.272, -0.997, 23.453], [-10.94, -0.088, 25.724], [-15.589, -9.633, 25.724], [-15.203, -5.542, 25.724], [-11.327, -4.178, 25.724], [-14.43, 2.64, 25.724], [-19.079, -6.906, 25.724], [-18.693, -2.815, 25.724], [-14.817, -1.451, 25.724], [-15.851, 0.822, 27.234], [-11.975, 2.185, 27.234], [-20.114, -4.633, 27.234], [-16.238, -3.269, 27.234], [-12.361, -1.906, 27.234], [-8.485, -0.542, 27.234], [-16.624, -7.36, 27.234], [-12.748, -5.997, 27.234]]}, "structure_relaxed_by_DFT": {"cell_angstrom": [[-6.98, 5.455, 0.0], [-8.525, -10.909, 0.0], [0.0, 0.0, 32.734]], "elements": ["O", "O", "O", "O", "O", "O", "O", "O", "O", "Li", "Li", "Li", "Li", "Li", "Li", "Nb", "Nb", "Nb", "Nb", "Nb", "Nb", "O", "O", "O", "O", "O", "O", "O", "O", "O", "O", "O", "O", "O", "O", "O", "O", "O", "O", "Li", "Li", "Li", "Li", "Li", "Li", "Nb", "Nb", "Nb", "Nb", "Nb", "Nb", "O", "O", "O", "O", "O", "O", "O", "O", "O", "O", "O", "O", "O", "O", "O", "O", "O", "O", "Li", "Li", "Li", "Li", "Li", "Li", "Nb", "Nb", "Nb", "Nb", "Nb", "Nb", "O", "O", "O", "O", "O", "O", "O", "O", "O", "O", "O", "O", "O", "O", "O", "O", "O", "O", "Li", "Li", "Li", "Li", "Li", "Li", "Nb", "Nb", "Nb", "Nb", "Nb", "Nb", "O", "O", "O", "O", "O", "O", "O", "O", "O", "Sb", "Sb", "Sb", "Sb", "Sb", "Sb", "Sb", "Sb", "Sb", "Sb", "Sb", "Sb", "Sb", "Sb", "Sb", "Sb", "Sb", "Sb", "Sb", "Sb", "Sb", "Sb", "Sb", "Sb", "Sb", "Sb", "Sb", "Sb", "Sb", "Sb", "Sb", "Sb", "Sb", "Sb", "Sb", "Sb", "Sb", "Sb", "Sb", "Sb", "Sb", "Sb", "Sb", "Sb", "Sb", "Sb", "Sb", "Sb"], "positions_angstrom": [[-12.643, -4.038, 5.5], [-4.633, 1.416, 5.5], [-5.148, -4.038, 5.5], [-9.131, -0.36, 5.59], [-9.646, -5.815, 5.59], [-1.636, -0.36, 5.59], [-7.847, -7.826, 5.725], [-6.816, 3.083, 5.725], [-7.332, -2.372, 5.725], [-8.387, -10.443, 6.167], [-7.357, 0.466, 6.167], [-7.872, -4.988, 6.167], [-11.512, -5.349, 6.216], [-3.502, 0.106, 6.216], [-10.997, 0.106, 6.216], [-9.098, -1.906, 6.498], [-9.613, -7.36, 6.498], [-1.603, -1.906, 6.498], [-13.027, -2.584, 6.416], [-5.017, 2.871, 6.416], [-5.532, -2.584, 6.416], [-11.084, -1.994, 6.51], [-11.599, -7.449, 6.51], [-3.589, -1.994, 6.51], [-6.34, -5.956, 7.259], [-13.835, -5.956, 7.259], [-5.825, -0.501, 7.259], [-8.891, -3.874, 7.388], [-9.406, -9.328, 7.388], [-8.376, 1.581, 7.388], [-8.597, -1.205, 8.132], [-9.112, -6.659, 8.132], [-1.102, -1.205, 8.132], [-13.429, -3.222, 8.112], [-5.418, 2.232, 8.112], [-5.934, -3.222, 8.112], [-11.375, -4.878, 8.302], [-3.365, 0.577, 8.302], [-3.88, -4.878, 8.302], [-11.607, -2.791, 9.195], [-3.597, 2.664, 9.195], [-4.112, -2.791, 9.195], [-8.176, -8.136, 9.07], [-7.146, 2.773, 9.07], [-7.661, -2.682, 9.07], [-13.389, -5.2, 8.887], [-5.379, 0.254, 8.887], [-5.894, -5.2, 8.887], [-9.587, -4.782, 8.903], [-1.577, 0.672, 8.903], [-9.072, 0.672, 8.903], [-8.118, -10.308, 9.646], [-7.087, 0.601, 9.646], [-7.602, -4.854, 9.646], [-9.742, -3.182, 9.888], [-10.257, -8.636, 9.888], [-9.227, 2.273, 9.888], [-5.348, -6.616, 9.973], [-12.843, -6.616, 9.973], [-4.833, -1.161, 9.973], [-12.619, -3.9, 10.6], [-4.611, 1.559, 10.602], [-5.122, -3.91, 10.601], [-9.511, -0.464, 10.611], [-10.037, -5.91, 10.604], [-2.033, -0.454, 10.598], [-7.822, -7.549, 10.952], [-6.796, 3.37, 10.95], [-7.305, -2.11, 10.958], [-15.366, -5.373, 11.494], [-7.353, 0.054, 11.462], [-7.848, -5.384, 11.484], [-11.863, -5.513, 11.362], [-3.86, -0.069, 11.325], [-4.368, -5.534, 11.342], [-9.299, -2.052, 11.624], [-9.828, -7.502, 11.606], [-1.815, -2.038, 11.613], [-13.091, -2.468, 11.693], [-5.084, 2.997, 11.69], [-5.594, -2.488, 11.705], [-11.093, -2.17, 12.234], [-11.618, -7.604, 12.232], [-3.611, -2.163, 12.234], [-6.098, -5.934, 12.487], [-13.619, -5.915, 12.491], [-5.625, -0.47, 12.454], [-8.842, -3.937, 12.419], [-9.373, -9.375, 12.427], [-8.322, 1.524, 12.378], [-8.665, -1.127, 13.143], [-9.194, -6.59, 13.126], [-1.195, -1.098, 13.113], [-13.586, -3.198, 13.328], [-5.553, 2.278, 13.336], [-6.066, -3.221, 13.343], [-11.296, -4.62, 14.002], [-3.299, 0.862, 14.04], [-3.781, -4.658, 14.081], [-11.123, -2.586, 14.297], [-11.696, -7.994, 14.29], [-3.675, -2.583, 14.326], [-8.061, -7.517, 14.388], [-7.06, 3.424, 14.406], [-7.576, -2.155, 14.378], [-13.261, -5.226, 14.185], [-5.237, 0.205, 14.136], [-5.73, -5.3, 14.205], [-9.336, -4.661, 14.058], [-1.33, 0.848, 14.082], [-8.79, 0.86, 14.039], [-15.114, -5.313, 14.801], [-7.061, 0.26, 14.816], [-7.584, -5.321, 14.786], [-9.222, -3.12, 14.991], [-9.734, -8.512, 14.995], [-8.744, 2.432, 14.91], [-5.232, -6.75, 15.087], [-12.696, -6.632, 15.113], [-4.722, -1.224, 15.038], [-13.06, 0.76, 17.739], [-17.863, -8.973, 17.98], [-17.501, -4.976, 17.557], [-13.507, -3.538, 17.333], [-9.66, -1.936, 17.785], [-21.369, -6.166, 17.948], [-14.102, -7.723, 17.578], [-17.063, -0.666, 17.278], [-10.845, 0.081, 19.51], [-15.417, -9.398, 19.494], [-15.0, -5.334, 18.983], [-11.174, -4.028, 18.994], [-14.316, 2.805, 19.412], [-18.9, -6.657, 19.399], [-18.49, -2.58, 18.869], [-14.684, -1.304, 18.839], [-15.854, 0.823, 21.902], [-11.977, 2.187, 21.902], [-20.116, -4.631, 21.902], [-16.24, -3.268, 21.902], [-12.364, -1.904, 21.902], [-8.487, -0.54, 21.902], [-16.626, -7.358, 21.902], [-12.75, -5.995, 21.902], [-13.398, 0.369, 23.413], [-18.047, -9.177, 23.413], [-17.661, -5.086, 23.413], [-13.784, -3.722, 23.413], [-9.908, -2.358, 23.413], [-21.537, -6.45, 23.413], [-14.171, -7.813, 23.413], [-17.274, -0.995, 23.413], [-10.943, -0.086, 25.684], [-15.592, -9.631, 25.684], [-15.205, -5.54, 25.684], [-11.329, -4.177, 25.684], [-14.433, 2.642, 25.684], [-19.082, -6.904, 25.684], [-18.695, -2.813, 25.684], [-14.819, -1.449, 25.684], [-15.854, 0.823, 27.194], [-11.977, 2.187, 27.194], [-20.116, -4.631, 27.194], [-16.24, -3.268, 27.194], [-12.364, -1.904, 27.194], [-8.487, -0.54, 27.194], [-16.626, -7.358, 27.194], [-12.75, -5.995, 27.194]]}, "run_times": ["search of a film's placings with PET-MAD (168 atoms): 118 s on 16 vCPUs (AMD EPYC).", "r²SCAN+rVV10 relaxation of a slab, 5 runs (48 to 168 atoms): 57 to 284 s each on 16 vCPUs (AMD EPYC, Intel Xeon).", "r²SCAN+rVV10 levels of a slab (168 atoms): 137 s on 16 vCPUs (AMD EPYC)."]}